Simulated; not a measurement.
{"formula": "Y8SnGe3Te4", "space_group": "R-3m", "property": "Bader charges", "method": {"name": "r²SCAN+rVV10, with Bader's analysis of the density", "program": "our DFT code", "known_error": "In our tests on over 100 crystals, our DFT code's and VASP's mean charges of an element differed by 0.01 e in the median, and by about 0.3 e at most, in perchlorates, where our DFT code's match a calculation with all the electrons."}, "notes": ["A Bader charge is not an oxidation state: in a salt it's usually smaller, and in an alloy it also counts how the atoms share the space.", "Our own script averages the atoms' charges, and gives any maximum of the density on a bond between two like atoms of a non-metal or metalloid to those atoms.", "Electrons between the atoms, as in an electride, count as an atom's unless the density has a maximum there.", "The values leave out spin–orbit coupling."], "caution": "The crystal's structure or ground state is in some doubt; see the notes after the results.", "structure": {"cell": {"a": 8.539, "c": 21.316}, "sites": [["Y", "6c", 0, 0, 0.2606], ["Y", "18h", 0.1624, 0.8376, 0.5919], ["Sn", "3a", 0, 0, 0], ["Ge", "9e", 0.5, 0, 0], ["Te", "3b", 0, 0, 0.5], ["Te", "9d", 0.5, 0, 0.5]], "relaxed_in": "r²SCAN+rVV10", "starting_structure": "a calculated one from the Alexandria database"}, "values": {"mean_charges_e": {"Y": 1.72, "Sn": -1.93, "Ge": -2.09, "Te": -1.4}, "mean_basin_volumes_Å3": {"Y": 16.8, "Sn": 40.4, "Ge": 36.4, "Te": 41.3}}, "ground_state": {"method": "r²SCAN+rVV10", "program": "our DFT code", "energy_above_hull_meV_per_atom": 12, "magnetic_order": "none"}, "notes_on_the_results": {"notes": ["The remaining notes are on the crystal's structure and ground state.", "The ground state's bands, in r²SCAN+rVV10, touch or overlap only slightly, and that functional can close a real gap."]}, "run_times": {"this_property": ["Our DFT code, r²SCAN+rVV10 single point with Bader charges (16 atoms, 8×8×8 k-mesh): 26 s on 16 vCPUs (AMD EPYC)."]}}